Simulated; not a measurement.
{"formula": "In3GaO6", "space_group": "R-3", "property": "point defect", "of": {"defect": "Cl on O's site", "site": ["O", "18f", 0.0241, 0.2036, 0.4026]}, "method": {"name": "r²SCAN supercell at one k-point, searched from several starting structures in PBEsol, relaxed in VASP, given its energies by single points in our DFT code, corrected for its size, and set against HSE06's band edges", "program": "VASP 6.6.1 for the supercells' structures, with our DFT code for their energies, our DFT code for the band edges and the permittivity, and pydefect 0.10.1 for the correction", "known_error": "Twenty donors' levels were 0.15 eV from measured ones on average, but the seven deeper than 0.1 eV were 0.4 off and the worst 1.4; formation energies were 0.5 eV off for Schottky and Frenkel pairs, nearly all in halides, and a like calculation of neutral oxygen vacancies was 0.8 eV off. All those tests but the oxygen vacancies' had VASP's energies for the supercells, and not our DFT code's. The cells weren't relaxed again in our DFT code, which would usually change the energies only slightly."}, "notes": ["Charges from +1 to −1 were calculated, in a supercell of 80 atoms whose images lie 10.6 Å apart. There, at one mean-value k-point, away from Γ, VASP relaxed nine defect structures with PBEsol, and then, with r²SCAN, the best at each charge that the defect held. A relaxation stops, often at its first step in the second functional, once it is predicted to gain under 4 meV more in the first or 8 meV in the second, and that gain is counted. One that runs out of steps may have up to 50 meV left. The size correction (after Kumagai and Oba) uses a static permittivity of 10.4 to 11.8 by axis. Of two sites it is on the one that is lowest at a charge of +1, by 0.95 eV in PBEsol. Its other charges were started only there, and on another site its levels may differ.", "The remaining notes are on the crystal's structure and ground state.", "The gap of an oxide of Zn, Cd, In or tetravalent Sn in r²SCAN is often half the real one."], "caution": "Some of these results are doubtful; see the notes after them.", "values": {"host_band_gap_eV": 3.0, "stable_charges": [1, 0], "further_charges_may_be_stable": true, "transition_levels": [{"charges": "+1/0", "above_valence_band_eV": 2.97, "below_conduction_band_eV": 0.02, "kind": "shallow donor"}], "formation_energy_with_fermi_level_at_valence_band_top_eV": {"+1": -1.41, "0": 1.56}, "formation_energy_with_fermi_level_in_mid_gap_eV": 0.09, "growth_for_these_energies": {"favours_the_defect": "most", "chemical_potentials_from_elements_at_0_K_eV": {"Cl": -1.86, "O": -3.0}, "in_equilibrium_with": ["the phases into which the crystal would decompose, in its place", "solid InGaO₃ from the Materials Project", "solid In₇Cl₉ from the Materials Project", "solid InOCl from the Materials Project"]}}, "structure": {"cell": {"a": 8.94, "c": 10.578}, "sites": [["In", "18f", 0.0426, 0.2667, 0.2067], ["Ga", "3a", 0, 0, 0], ["Ga", "3b", 0, 0, 0.5], ["O", "18f", 0.0241, 0.2036, 0.4026], ["O", "18f", 0.0268, 0.185, 0.883]], "relaxed_in": "r²SCAN", "starting_structure": "a calculated one from the Alexandria database"}, "ground_state": {"method": "r²SCAN", "program": "our DFT code", "energy_above_hull_meV_per_atom": 20, "magnetic_order": "none"}, "notes_on_the_results": {"notes": ["Aligned by the mean electrostatic potential, HSE06's valence-band top lies 0.74 eV below r²SCAN's, and its conduction-band bottom 0.22 eV above r²SCAN's, whose gap is 2.03 eV with the supercell's settings. Unless it is said below, a deep level stays put while those edges move, so its depth changes by that edge's shift.", "The formation energies and levels are from single points in our DFT code with r²SCAN, at the same k-point, on the structures that VASP relaxed: the perfect cell's and the defect's at a charge of +1. The elements' energies are our DFT code's too, as the chemical potentials are. The structures, the spins, the orbitals that decide which states count and the band masses are VASP's. So are r²SCAN's own gap and band edges above.", "The level (+1/0) is shallow: no deeper state of its electron was found by a search that began in PBEsol, and a hydrogen-like model with a calculated band mass of 0.22 free-electron masses binds it by roughly 0.023 eV.", "At a charge of +1, it has 1 Ga at 2.38 Å, 3 In at 2.44 to 2.67 Å and 2 O at 2.77 to 2.86 Å, where O had 1 Ga at 2.01 Å, 3 In at 2.13 to 2.25 Å and 2 O at 2.68 to 2.98 Å, and lies 0.4 Å off the site.", "These energies put the crystal 20 meV per atom above its competing phases of other formulas, which is within the functional's error, so it is taken as level with them, which narrows the chemical potentials' range or fixes them.", "At a charge of −1 the extra electrons spread widely from each of the search's usual starting structures that settled in PBEsol, whose conduction band lies too low. So four distorted starting structures were relaxed again at a k-point where that band lies 1.37 eV higher. None gave a settled structure with those electrons localised in the gap. A DX centre isn't ruled out.", "Cl₂ and O₂ are taken as no richer than at 1000 K and 1 bar, and all else is at 0 K. With the Fermi level less than 1.41 eV above the valence-band top its energy is below zero, so it would form until it had pushed the Fermi level back.", "Only the nearest neighbours are listed, so longer bonds may be left out. HSE06 often makes so wide a gap too narrow, by a few tenths of an eV or, in the widest, by over 2 eV, so levels may lie further from one edge or both than is given, and one just inside the true gap may be missed. The edges' error also passes into the formation energies of charged states, and of those with a shallow or localised carrier."]}, "run_times": {"this_property": ["Our DFT code, r²SCAN single point, 3 runs: from 14 s (20 atoms, 54 k-points) to 26 s (80 atoms, 1 k-point, charged cell) on 4 vCPUs (Intel Xeon), summing to 63 s.", "Our DFT code, HSE06 single point with band energies (20 atoms, 54 k-points, bands at 2 k-points): 84 s on 16 vCPUs (AMD EPYC).", "Our DFT code, r²SCAN single point with band energies (20 atoms, 81 k-points, bands at 4 k-points): 14 s on 4 vCPUs (AMD EPYC).", "Our DFT code, r²SCAN DFPT Γ-point phonons, permittivity and Born charges with their ground state (20 atoms, 54 k-points, further k-points of its own for the field's response): 79 s on 16 vCPUs (AMD EPYC).", "pydefect, finite-size charge corrections, 8 runs: 2 to 3 s each on 4 vCPUs (AMD EPYC), summing to 21 s.", "Its runs, timed or not, include those on the perfect crystal, and any on an element, but not those behind its hull of competing phases."]}}